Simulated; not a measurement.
{"formula": "HoMnCu4P3", "space_group": "Pnma", "property": "Bader charges", "method": {"name": "r²SCAN, with Bader's analysis of the density", "program": "our DFT code", "known_error": "In our tests on ten compounds of lanthanides with 4f in the core, our DFT code's charge on the lanthanide was 0.03 to 0.08 e higher than VASP's, and no other element's differed by more."}, "notes": ["A Bader charge is not an oxidation state: in a salt it's usually smaller, and in an alloy it also counts how the atoms share the space.", "Our own script averages the atoms' charges, and gives any maximum of the density on a bond between two like atoms of a non-metal or metalloid to those atoms.", "Electrons between the atoms, as in an electride, count as an atom's unless the density has a maximum there.", "The remaining notes are on the crystal's structure and ground state.", "Ho is calculated as trivalent, with its 4f electrons held in the core, so their moment and levels are left out. Its PAW file is pslibrary's, regenerated with an added f projector that was set by agreement with VASP.", "r²SCAN can give a metal moments that are too large, or that the real one lacks, and can choose the wrong order."], "caution": "The crystal's structure or ground state is in some doubt; see the notes after the results.", "structure": {"cell": {"a": 12.551, "b": 3.761, "c": 10.81}, "sites": [["Ho", "4c", 0.2084, 0.25, 0.0792], ["Mn", "4c", 0.4811, 0.25, 0.208], ["Cu", "4c", 0.1789, 0.25, 0.7838], ["Cu", "4c", 0.1956, 0.25, 0.3701], ["Cu", "4c", 0.435, 0.25, 0.9597], ["Cu", "4c", 0.4943, 0.25, 0.5878], ["P", "4c", 0.122, 0.25, 0.5784], ["P", "4c", 0.3709, 0.25, 0.755], ["P", "4c", 0.3847, 0.25, 0.4053]], "relaxed_in": "r²SCAN", "starting_structure": "a calculated one from the Materials Project"}, "values": {"mean_charges_e": {"Ho": 1.7, "Mn": 1.0, "Cu": 0.18, "P": -1.14}, "mean_basin_volumes_Å3": {"Ho": 15.0, "Mn": 11.1, "Cu": 11.7, "P": 18.2}}, "ground_state": {"method": "r²SCAN", "program": "our DFT code", "energy_above_hull_meV_per_atom": 0, "magnetic_order_without_4f_moments": "antiferromagnetic"}, "notes_on_the_results": {"notes": ["The remaining notes are on the crystal's structure and ground state.", "The ground state's bands, in r²SCAN, touch or overlap only slightly, and that functional can close a real gap."]}, "run_times": {"this_property": ["Our DFT code, r²SCAN single point with Bader charges (36 atoms, 180 k-points, spin-polarised): 7.5 min on 16 vCPUs (Intel Xeon)."]}}